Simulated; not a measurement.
{"material": "amorphous Hf₇₇Al₁₅Zr₈ oxynitride with 22% N", "nominal_atomic_percent": {"Al": 5.49, "Hf": 28.16, "N": 13.95, "O": 49.47, "Zr": 2.93}, "how_its_cells_were_made": "The learned potential PET-MAD-S 1.6 cooled 6 melts of about 99 atoms (starting temperature 4300 to 4500 K) at 94 to 99 K/ps, with its pressure corrected to DFT's, to 45% of their starting temperature, and then to 300 K in a few ps. VASP, in r²SCAN+rVV10 without spin, then relaxed each glass's atoms and volume at 0 K. Springs kept the hot anions from pairing. So fast a quench leaves more disorder than a real glass has, and the composition may really crystallise or unmix.", "cell": "Number 1 of 6. One cell's values scatter about the glass's.", "atoms_in_the_cell": {"Al": 6, "Hf": 28, "N": 14, "O": 50, "Zr": 3}, "structure": {"method": "A learned potential's quench, last relaxed in r²SCAN+rVV10 by our DFT code.", "cubic_cell_side_angstrom": 10.943, "positions_angstrom": {"Al": [[7.46, 4.91, 7.46], [4.16, 6.46, 2.51], [8.32, 1.0, 0.53], [7.03, 6.42, 0.93], [1.62, 0.9, 7.68], [9.42, 4.15, 0.07]], "Hf": [[4.03, 9.75, 2.06], [1.24, 1.04, 0.14], [7.06, 1.98, 8.92], [1.15, 10.64, 4.25], [8.29, 7.05, 9.23], [9.4, 5.14, 3.05], [3.61, 1.99, 3.09], [10.04, 8.15, 4.05], [4.72, 5.07, 10.23], [4.08, 9.01, 5.21], [10.18, 2.87, 8.51], [7.04, 9.91, 2.72], [4.39, 0.38, 8.1], [6.57, 9.71, 10.21], [4.28, 2.96, 6.11], [10.48, 5.63, 6.28], [1.47, 7.39, 1.88], [9.82, 9.71, 9.28], [6.93, 6.74, 4.64], [4.83, 6.41, 7.17], [9.7, 0.26, 6.3], [0.66, 2.79, 5.25], [6.7, 9.69, 6.79], [6.05, 4.24, 2.84], [1.72, 5.94, 9.41], [4.77, 1.87, 0.2], [1.42, 8.34, 7.11], [9.81, 2.11, 2.67]], "N": [[2.45, 5.72, 2.47], [7.99, 3.49, 3.25], [5.31, 5.81, 1.13], [10.36, 3.92, 1.66], [0.09, 3.72, 6.95], [5.86, 9.36, 1.24], [7.81, 8.86, 8.42], [8.02, 0.84, 2.49], [4.82, 10.41, 6.43], [5.9, 7.93, 5.93], [2.81, 4.43, 10.43], [5.39, 2.68, 4.26], [0.69, 0.91, 6.11], [6.52, 0.96, 10.75]], "O": [[0.2, 7.5, 5.57], [3.08, 1.8, 7.28], [3.34, 1.0, 10.01], [7.69, 0.05, 5.62], [10.63, 9.62, 7.4], [7.53, 6.04, 2.61], [3.81, 6.36, 8.96], [2.66, 2.84, 4.76], [5.47, 9.96, 3.81], [5.23, 5.83, 3.83], [8.24, 5.45, 0.01], [7.98, 8.44, 3.73], [5.62, 2.22, 7.44], [3.32, 7.63, 6.6], [8.92, 5.92, 7.56], [0.95, 6.26, 0.3], [10.68, 4.34, 9.78], [10.1, 10.07, 4.66], [8.65, 2.58, 10.46], [3.02, 8.2, 0.79], [3.06, 0.06, 3.66], [2.4, 10.29, 8.07], [0.78, 8.99, 3.05], [8.97, 6.35, 4.85], [0.63, 10.25, 10.17], [0.81, 1.68, 9.1], [2.22, 2.37, 1.5], [8.17, 3.41, 7.94], [3.96, 4.76, 6.64], [10.0, 7.82, 9.7], [6.37, 5.78, 8.59], [4.62, 9.62, 9.48], [8.57, 10.31, 10.79], [4.67, 0.77, 1.88], [10.41, 6.86, 2.52], [10.3, 1.15, 0.96], [9.4, 1.94, 4.92], [1.79, 7.97, 9.14], [4.69, 3.27, 1.73], [6.46, 0.07, 8.4], [2.39, 10.57, 0.99], [9.13, 0.94, 8.19], [7.16, 7.74, 10.76], [2.08, 9.46, 5.53], [6.62, 5.25, 6.0], [3.72, 8.06, 3.28], [10.75, 4.52, 4.44], [0.6, 1.56, 3.47], [0.96, 6.26, 7.55], [5.66, 3.31, 9.9]], "Zr": [[2.67, 9.49, 10.1], [1.64, 4.39, 1.18], [7.34, 1.77, 4.31]]}}, "density": {"method": "The volume that VASP's r²SCAN+rVV10 gave after the learned potential's quench.", "known_error": "It was 4% from the measured density (root mean square) in 45 oxide glasses and dense films.", "g_per_cm3": 8.15}, "thermal_conductivity": {"method": "Calculated by the harmonic theory of Allen and Feldman, in r²SCAN+rVV10 without spin, by our plane-wave PAW DFT code. That relaxed the cell's atoms again at its volume, to 0.003 eV/Å, and found its force constants by perturbation theory, at 500 eV and Γ. They were interpolated to 4×4×4 wavevectors, with the long-ranged forces of the Born charges. A mode's diffusivity sums its couplings to the others by the heat flux, and we gave that sum's delta function a Gaussian's standard deviation of 1.2 meV, which is four spacings of the lower half of the modes. The modes have Bose–Einstein statistics, and the structure is frozen at every temperature. Anharmonicity, the long free paths of sound waves, any electrons' heat and a film's interfaces are left out.", "known_error": "It usually reads low, and it failed its check on films. For about 55 bulk oxide glasses at room temperature, it gave a median 0.8 of the measured value, and 0.65 to 1.1 for eight in ten. About a quarter of those were measured as diffusivities, which we multiplied by our own heat capacities. For 19 oxide and nitride films the median was 0.8 too, but that range was 0.5 to 1.6, and it predicted the changes between one laboratory's films no better than assuming none. In–Zn and In–Ga–Zn oxides read 0.45 to 0.75, and no oxide of Hf or Zr could be checked. Other temperatures are nearly unchecked, and the cold values can be much lower still, as Si₃N₄'s was at 100 K.", "at_300_k_w_per_m_k": 0.754, "along_x_y_and_z_at_300_k_w_per_m_k": [0.73, 0.798, 0.734], "by_temperature_w_per_m_k": {"100 K": 0.373, "150 K": 0.509, "200 K": 0.616, "250 K": 0.695, "300 K": 0.754, "400 K": 0.829, "500 K": 0.871, "600 K": 0.897}}, "dielectric_response": {"method": "Perturbation theory in r²SCAN+rVV10 by our DFT code, on a shifted 2×2×2 mesh, with the ions' part from the harmonic modes at Γ. One soft mode can dominate that part in a cell.", "known_error": "These weren't themselves checked against measurements. In 356 oxide cells both constants were a median 2% above those of a method in VASP, whose static constant erred by about 25% against measured oxides. That one was 1.6 to 1.8 times too high for five of nine films with much La or Zr, and only 0.4 to 0.6 of the four highest measured constants, those of Nb₂O₅, SrTa₂O₆, LaLuO₃ and a bismuth borate.", "electronic_dielectric_constant": 4.62, "static_dielectric_constant": 17.1, "mean_born_charges_e": {"Al": 2.88, "Hf": 4.79, "N": -2.94, "O": -2.49, "Zr": 4.71}}, "run_times": ["r²SCAN+rVV10 relaxation, perturbation theory with a field and Allen–Feldman sums in our DFT code (101 atoms): 860 s on 16 vCPUs (AMD EPYC)."]}